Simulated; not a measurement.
{"material": "amorphous Si₂N₂O", "defect": "interstitial Mg", "method": "These results are calculated by density functional theory, in the hybrid HSE06 unless a key names another functional. The film is modelled by 6 periodic cells, with no surface, which were chosen from 32 for a low energy, a wide gap and few dangling bonds. First the learned potential PET-MAD-S 1.6 quenched 1 from the melt at about 60 K/ps, with springs to keep hot anions from pairing; learned NEP potentials quenched 5 from the melt at about 4 K/ps and a chosen density, with springs against gas molecules, and the learned PET-MAD-S 1.6 annealed those. r²SCAN then aged each by keeping whichever of over 100 local disturbances lowered it, and r²SCAN+rVV10 relaxed it to zero stress. Plain r²SCAN then relaxed its atoms once more. Each site is a random hollow of a cell. The film only relaxes about the defect, and isn't melted or annealed with it, so an impurity that was there during growth may be bonded otherwise. The search can move the defect by a bond or more, and to another place at each charge. Our plane-wave PAW DFT code relaxed each charge at fixed volume and spin, first in r²SCAN (500 eV) from distorted starts and from the neighbouring charges' structures, and then in HSE06 (450 eV) from the best of those, at the k-point (¼, ¼, ¼), with Γ too for the band edges. Spin–orbit coupling and zero-point motion are left out. Charged cells have Kumagai and Oba's correction, and vertical levels that of Gake et al., both in our own code, with the film's dielectric constants from perturbation theory in r²SCAN, at Γ in one to three of its cells.", "known_error": "In our tests, mostly on vacancies, H and main-group guests in oxides and nitrides, a site's thermodynamic level in HSE06 moved by 0.05 eV in VASP at the same structures (root mean square), by 0.2 in a cell four times as large, and by 0.2 with 60% more starts, which moved a mean of six sites by 0.1. Most hardly moved, and a few by 1 eV or more. Those starts moved HSE06's vertical levels by 0.4 eV, and formation energies in both HSE06 and r²SCAN by 0.2, apart from two sites in Si₃N₄. Where we compared them, HSE06's gaps of such cells lay from about 1.5 eV under measured ones (SiO₂ and AlN) to about 1 over (Nb₂O₅), so whether a level near an edge is in a real film's gap isn't settled.", "check_against_measurements": "We found no measured level of an identified defect in an amorphous nitride. In HSE06, eleven vertical levels in amorphous oxides were 0.9 eV from measured absorption, photoemission and detrapping energies (root mean square), which misses our bar of 0.6, though an absorption also has the attraction that these leave out. The error in a change was 1.2 eV, against 2.1 for predicting none. HSE06's thermodynamic levels in two silicate glasses failed against redox potentials in melts: under 80% of pairs were in order, and changes were worse than predicting none. A melt compensates each charge and these cells don't, and the errors follow the defect's charge, by about 1 eV for each unit.", "definitions": "A level is the Fermi level at which two relaxed charges are equal in energy, whatever barrier lies between them. A vertical level keeps the atoms of its first charge, and has no attraction between electron and hole. Each method's edges are its own highest filled and lowest empty levels of the same cell with nothing added. They can be tail states, and they and the film's own traps can lie on the miscoordinated atoms that a fast quench leaves. U is the level at which a charge gains an electron less that at which it loses one. It is given only at sites where every carrier is on or beside the defect, and the spin on the Mg changes in both steps with no bond between anions made or broken, so its mean needn't be the difference of the mean levels. A carrier counts as spread if under about half of it lies in a sphere of 15 atoms' volume. So small a cell can't hold a shallow, hydrogen-like state. A state with no unpaired electron is spin-restricted. Each method has its own state of each charge, which is the lowest that it found, except that one with a spread carrier has to be 0.7 eV lower to count, and one with a carrier trapped elsewhere 0.5 eV. Charges that weren't tried can be lower, as the film itself can trap further carriers. A bond is any contact within 0.45 Å of the covalent radii's sum that no third atom bridges at over 80°. Formation energies have the Fermi level at the method's own valence edge, and exchange atoms with hcp Mg. They leave out what the glass itself gained, where undoing the defect shows a gain. If the Mg held all the change, its formal valence would be the charge. An atom's spin or share is that in its Voronoi cell.", "charges_tried": ["+2", "+1", "0"], "site": "1 of 6", "place_angstrom": [6.17, 9.19, 8.99], "the_host_cells_atoms_by_number_of_bonds_in_r2scan": {"N": {"3": 44}, "O": {"2": 22}, "Si": {"4": 44}}, "structure_before_relaxing_made_from_the_r2scan_host": {"lattice_angstrom": [[11.022, -0.137, 0.061], [-0.137, 10.921, 0.035], [0.061, 0.035, 10.791]], "positions_angstrom": {"N1": [3.45, 0.89, 3.95], "N2": [7.99, 3.3, 9.17], "N3": [1.53, 9.65, 4.34], "N4": [6.12, 5.06, 7.89], "N5": [3.49, 0.44, 9.02], "N6": [10.26, 2.83, 3.14], "N7": [5.55, 7.4, 6.23], "N8": [6.37, 1.04, 4.39], "N9": [5.03, 4.61, 10.49], "N10": [3.64, 9.05, 10.58], "N11": [4.93, 0.68, 6.58], "N12": [4.88, 2.7, 8.5], "N13": [4.54, 2.79, 2.05], "N14": [6.62, 2.12, 0.44], "N15": [1.38, 8.79, 1.58], "N16": [0.16, 9.2, 6.72], "N17": [6.08, 4.74, 2.17], "N18": [4.64, 6.94, 9.14], "N19": [0.5, 1.02, 10.42], "N20": [4.67, 9.4, 4.94], "N21": [1.73, 7.89, 9.53], "N22": [10.86, 1.03, 7.78], "N23": [0.22, 6.28, 5.93], "N24": [6.95, 2.76, 6.6], "N25": [2.53, 2.38, 7.16], "N26": [7.3, 9.43, 4.46], "N27": [10.36, 9.59, 9.31], "N28": [8.84, 5.11, 7.34], "N29": [10.56, 7.89, 3.03], "N30": [3.05, 0.75, 0.91], "N31": [2.53, 7.8, 6.18], "N32": [8.3, 6.75, 2.13], "N33": [10.37, 7.36, 0.24], "N34": [9.1, 0.98, 10.05], "N35": [9.21, 7.87, 5.26], "N36": [0.75, 1.43, 5.12], "N37": [8.6, 5.72, 10.04], "N38": [2.05, 6.96, 3.7], "N39": [0.64, 3.85, 7.04], "N40": [9.26, 0.19, 4.24], "N41": [9.79, 4.44, 0.94], "N42": [3.1, 6.57, 0.95], "N43": [4.09, 9.12, 7.78], "N44": [10.11, 7.2, 8.21], "O45": [8.88, 10.09, 6.84], "O46": [9.87, 9.85, 1.2], "O47": [10.54, 3.34, 9.5], "O48": [2.37, 10.61, 6.56], "O49": [6.84, 0.93, 8.58], "O50": [6.06, 7.17, 3.55], "O51": [3.49, 4.93, 3.18], "O52": [5.25, 3.57, 4.64], "O53": [3.29, 4.76, 8.22], "O54": [2.64, 5.07, 5.75], "O55": [0.96, 5.16, 2.22], "O56": [7.74, 3.3, 3.99], "O57": [2.48, 2.73, 9.91], "O58": [1.22, 2.88, 1.32], "O59": [0.76, 0.7, 2.84], "O60": [7.61, 0.08, 2.02], "O61": [5.17, 0.2, 2.26], "O62": [9.73, 3.52, 5.61], "O63": [5.55, 10.76, 10.72], "O64": [5.86, 6.99, 0.84], "O65": [9.43, 5.41, 3.97], "O66": [7.38, 7.38, 8.23], "Si67": [5.92, 6.76, 7.84], "Si68": [9.25, 3.81, 4.11], "Si69": [10.39, 4.69, 6.56], "Si70": [5.65, 3.52, 0.91], "Si71": [5.9, 1.73, 7.52], "Si72": [6.59, 2.67, 4.93], "Si73": [6.59, 6.4, 2.18], "Si74": [6.31, 0.56, 1.16], "Si75": [4.82, 4.06, 3.15], "Si76": [1.79, 0.45, 4.12], "Si77": [10.37, 7.54, 6.53], "Si78": [-0.01, 8.1, 9.4], "Si79": [3.89, 10.71, 10.58], "Si80": [7.62, 0.06, 3.66], "Si81": [3.29, 2.1, 8.67], "Si82": [8.79, 9.6, 5.28], "Si83": [3.92, 1.23, 2.32], "Si84": [9.26, 6.14, 0.75], "Si85": [4.81, 4.37, 8.78], "Si86": [4.87, 0.24, 4.88], "Si87": [9.22, 4.12, 10.12], "Si88": [6.03, 8.3, 4.73], "Si89": [10.08, 10.69, 10.61], "Si90": [1.87, 6.44, 5.35], "Si91": [4.15, 8.36, 6.25], "Si92": [1.65, 9.28, 5.99], "Si93": [9.28, 7.0, 3.66], "Si94": [0.86, 2.12, 6.69], "Si95": [7.5, 4.04, 7.65], "Si96": [10.61, 1.26, 3.86], "Si97": [2.34, 4.12, 7.06], "Si98": [3.67, 10.72, 7.55], "Si99": [4.69, 6.29, 10.82], "Si100": [10.53, 1.73, 9.34], "Si101": [10.69, 8.48, 1.47], "Si102": [2.33, 8.04, 0.41], "Si103": [8.66, 6.42, 8.5], "Si104": [7.6, 1.76, 9.76], "Si105": [0.05, 3.86, 1.82], "Si106": [10.28, 10.24, 7.7], "Si107": [1.23, 8.39, 3.25], "Si108": [1.76, 1.75, 0.3], "Si109": [2.42, 5.86, 2.42], "Si110": [3.47, 8.23, 9.07], "Mg111": [6.17, 9.19, 8.99]}}, "gap_in_hse06_ev": 5.14, "gap_in_r2scan_ev": 4.16, "levels": [{"charges": "+2/+1", "above_valence_edge_in_hse06_ev": 3.05, "below_conduction_edge_in_hse06_ev": 2.09, "above_valence_edge_in_r2scan_ev": 2.27, "notes_on_hse06": ["Here a carrier lies mainly on the film's atoms beyond the defect's first neighbours at charge +1, in a trap that the film has anyway or that the defect made."]}, {"charges": "+1/0", "above_valence_edge_in_hse06_ev": 2.89, "below_conduction_edge_in_hse06_ev": 2.24, "above_valence_edge_in_r2scan_ev": 2.41, "notes_on_hse06": ["Here a carrier lies mainly on the film's atoms beyond the defect's first neighbours at charge +1, in a trap that the film has anyway or that the defect made."]}, {"charges": "+2/0", "above_valence_edge_in_hse06_ev": 2.97, "below_conduction_edge_in_hse06_ev": 2.17, "above_valence_edge_in_r2scan_ev": 2.34}], "vertical_levels": [{"from_charge": "0", "to_charge": "+1", "above_valence_edge_in_hse06_ev": 1.37, "below_conduction_edge_in_hse06_ev": 3.77}], "states_in_hse06": [{"charge": "+2", "unpaired_electrons": 0, "lowest_of_the_charges_tried_at_fermi_levels": "below 2.97 eV", "formation_energy_in_r2scan_ev": -4.13, "correction_included_in_hse06_ev": 1.32, "bonds_of_the_added_Mg": "O at 1.93, O at 2.13, O at 2.18, O at 2.35 Å", "other_minima": [{"uncorrected_energy_over_this_in_hse06_ev": 0.05, "unpaired_electrons": 0}], "unpaired_electrons_tried_in_either_method": [0], "starts": {"HSE06": 2, "r²SCAN": 10}, "largest_force_ev_per_angstrom": 0.012, "relaxed_positions_of_atoms_that_moved_over_0.15_angstrom": {"N1": [3.53, 0.75, 3.76], "N5": [3.61, 0.48, 9.13], "N13": [4.66, 2.68, 1.99], "N14": [6.65, 2.0, 0.31], "N30": [2.76, 0.76, 0.98], "N34": [9.12, 0.94, 9.84], "O45": [8.78, 10.0, 7.01], "O49": [6.87, 0.87, 8.41], "O51": [3.4, 4.78, 3.07], "O60": [7.49, 0.09, 2.19], "O61": [4.97, 0.08, 1.23], "O63": [6.89, 10.32, 10.52], "O66": [7.37, 7.53, 8.31], "Si74": [6.6, 0.34, 0.88], "Si79": [3.62, 10.74, 10.76], "Si83": [3.94, 1.18, 2.15], "Mg111": [7.5, 9.83, 8.76]}}, {"charge": "+1", "unpaired_electrons": 1, "carriers": "some trapped elsewhere in the film", "formation_energy_in_r2scan_ev": -1.85, "correction_included_in_hse06_ev": 0.55, "bonds_of_the_added_Mg": "O at 1.93, O at 2.10, O at 2.24, O at 2.47 Å", "atoms_with_most_spin": [{"atom": "Si79", "spin": 0.57, "from_the_added_atom_angstrom": 4.2, "bonds": "N at 1.71, N at 1.75, N at 1.76 Å"}], "other_minima": [{"uncorrected_energy_over_this_in_hse06_ev": 0.55, "unpaired_electrons": 1, "carriers": "on or beside the defect"}, {"uncorrected_energy_over_this_in_hse06_ev": 1.59, "unpaired_electrons": 1, "carriers": "on or beside the defect"}], "unpaired_electrons_tried_in_either_method": [1], "starts": {"HSE06": 3, "r²SCAN": 20}, "largest_force_ev_per_angstrom": 0.022, "relaxed_positions_of_atoms_that_moved_over_0.15_angstrom": {"N1": [3.52, 0.78, 3.84], "N5": [3.32, 0.46, 8.98], "N34": [9.13, 0.92, 9.85], "N40": [9.29, 0.21, 4.43], "O45": [8.8, 10.0, 7.04], "O60": [7.75, 0.27, 2.21], "O61": [5.24, 0.03, 1.9], "O63": [6.95, 10.36, 10.67], "Si74": [6.6, 0.36, 1.05], "Si80": [7.65, 0.11, 3.8], "Si83": [4.04, 1.12, 2.21], "Mg111": [7.57, 9.89, 8.9]}}, {"charge": "0", "unpaired_electrons": 0, "carriers": "on or beside the defect", "lowest_of_the_charges_tried_at_fermi_levels": "above 2.97 eV", "formation_energy_in_r2scan_ev": 0.56, "bonds_of_the_added_Mg": "O at 1.87, O at 2.05, Si at 2.53 Å", "other_minima": [{"uncorrected_energy_over_this_in_hse06_ev": 0.21, "unpaired_electrons": 0, "carriers": "some trapped elsewhere in the film"}], "unpaired_electrons_tried_in_either_method": [0, 2], "starts": {"HSE06": 2, "r²SCAN": 32}, "largest_force_ev_per_angstrom": 0.017, "relaxed_positions_of_atoms_that_moved_over_0.15_angstrom": {"N1": [3.53, 0.79, 3.83], "N5": [3.1, 0.45, 8.94], "N34": [9.21, 1.01, 9.91], "N40": [9.33, 0.22, 4.43], "O60": [7.82, 0.49, 2.31], "O61": [5.32, 0.09, 1.97], "O63": [7.16, 10.58, 10.82], "Si74": [6.67, 0.54, 1.17], "Si79": [3.86, 10.82, 10.46], "Si80": [7.68, 0.16, 3.86], "Si83": [4.07, 1.13, 2.2], "Mg111": [6.03, 10.02, 9.43]}}]}